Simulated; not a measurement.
{"formula": "Mn3B7O13F", "space_group": "R3c", "property": "piezoelectric response", "method": {"name": "r²SCAN+U (U = 1.7 eV on Mn), from the Berry phases and stresses of strained cells, the Born charges and the vibrations at Γ, at 0 K, with those charges from Berry phases, and with the electronic permittivity in HSE06, in its magnetic order and averaged over that order's domains", "program": "dft", "known_error": "In our tests of r²SCAN on three crystals like wurtzite, d₃₃ was 2 to 20% from the measured one, and a soft crystal's coefficients, or those whose electrons' and atoms' parts largely cancel, can be much further off; none of those tests was on a magnet."}, "notes": ["Perturbation theory here doesn't take r²SCAN with spin, so the electronic permittivity, on which k² and g rest in part, is HSE06's. In our tests HSE06's electronic permittivity was 5% below the measured one in MnO, and 7 to 25% below PBEsol+U's in four oxides.", "The coefficients are the independent ones of one structural domain, in Voigt's notation, with x along a and y in the plane of a and b. e is for a held strain, and d for a free crystal. Both change sign in the inverted crystal.", "The remaining notes are on the crystal's structure and ground state.", "In our tests on oxides of divalent Mn or Ni, the gap in r²SCAN with a U was mostly too narrow, by up to 1.8 eV.", "r²SCAN+U can choose the wrong magnetic order, or give one to a crystal that really has none."], "caution": "Some of these results are doubtful; see the notes after them.", "structure": {"cell": {"a": 8.627, "c": 21.393}, "sites": [["Mn", "18b", 0.0559, 0.527, 0], ["B", "6a", 0, 0, 0.112], ["B", "18b", 0.0057, 0.4995, 0.2595], ["B", "18b", 0.0996, 0.2028, 0.4809], ["O", "6a", 0, 0, 0.4966], ["O", "18b", 0.0008, 0.1588, 0.6145], ["O", "18b", 0.0242, 0.2274, 0.9239], ["O", "18b", 0.0265, 0.4462, 0.6977], ["O", "18b", 0.0729, 0.3771, 0.1379], ["F", "6a", 0, 0, 0.3026]], "relaxed_in": "r²SCAN+U (U = 1.7 eV on Mn)", "starting_structure": "a guess, made by putting other elements into another crystal's structure, and relaxing or resizing it with learned potentials"}, "values": {"largest_longitudinal_e_C_per_m2": 0.5, "largest_longitudinal_d_pC_per_N": 2.8, "largest_shear_d_pC_per_N": 3.5, "size_of_hydrostatic_d_pC_per_N": 2.0, "largest_longitudinal_g_mV_m_per_N": 51.2, "largest_thickness_coupling_k2_percent": 2.3, "largest_shear_thickness_coupling_k2_percent": 1.6, "largest_clamped_film_e31f_C_per_m2": 0.35, "largest_harvesting_figure_GPa": 2.0, "e_C_per_m2": {"e15": -0.12, "e22": 0.2, "e31": 0.06, "e33": 0.5}, "d_pC_per_N": {"d15": -1.8, "d22": 1.2, "d31": -0.4, "d33": 2.8}, "elastic_constants_GPa": {"C11": 282, "C12": 101, "C13": 78.9, "C33": 199, "C44": 82.7, "C14": -11.0}}, "ground_state": {"method": "r²SCAN+U", "program": "dft", "energy_above_hull_meV_per_atom": 0, "magnetic_order": "antiferromagnetic", "kind_of_order_is_decided_in_this_method": false}, "notes_on_the_results": {"notes": ["The longitudinal e is largest in size along c, at +0.50 C/m². Of that, +0.02 comes from the electrons with the atoms held, and +0.48 from the atoms' shifts, to which the vibration at 216 cm⁻¹ (40% Mn, 34% F and 21% O, by kinetic energy) gives +0.32.", "A plate's most nearly longitudinal thickness vibration has a coupling k² of up to 2.3%, with the plate's normal along c. Along it, the static permittivity with the cell held is 6.1, and the stiffness against stretching is 199 GPa. A shear thickness vibration's k² is up to 1.6%, with the normal along (x, y, z) = (0.00, −0.54, 0.84). Its motion is along (x, y, z) = (0.00, 0.79, 0.61), with an e of 0.26 C/m² in size and a stiffness at zero field of 75.6 GPa. The static permittivity along that normal is 6.4.", "In a film that its substrate holds in the plane, the transverse coefficient e₃₁,f, which is the charge on its faces for a stretch in the plane, is up to 0.35 C/m² in size, with the film's normal along (x, y, z) = (0.48, 0.67, 0.57). With that normal, e₃₁,f is +0.35 C/m² for a stretch along (x, y, z) = (−0.05, −0.62, 0.78), against +0.08 for one across that. Of the +0.35, +0.09 comes from the electrons with the atoms held, and +0.26 from the atoms' shifts. The harvesting figure e₃₁,f²/ε is up to 2.0 GPa, with the normal along (x, y, z) = (0.46, 0.67, 0.57), where the film's relative permittivity is 6.8.", "In size, the largest longitudinal d is 2.8 pC/N, along c. The largest voltage coefficient g of a plate with electrodes on its faces, which is d over the free crystal's permittivity, both along its normal, is 51.2 mV m/N, along c. The largest shear coefficient of any cut is 3.5 pC/N in size, with the field along (x, y, z) = (0.00, −0.58, 0.82), and the shear in a plane that contains the field. The hydrostatic coefficient, which is the polarisation that an equal pressure on all sides gives, is 2.0 pC/N in size. For a field along the polar axis, in whichever sense gives the larger result, the least of the three principal strain coefficients is −0.4 pC/N. That is no further from zero than its error of 0.8 pC/N, so its sign isn't settled.", "For comparison, the crystal was relaxed again and calculated wholly in PBEsol, with a U of 3.9 eV on Mn. Its volume there is 0.2% larger. Its gap on the k-mesh is then 4.12 eV. That gives a largest longitudinal e of 0.52 C/m² and d of 3.1 pC/N. That relaxation, and any run in PBEsol with phonons or Berry phases, count in this record's times, but not in its values.", "The remaining notes are on the crystal's structure and ground state.", "The magnetic order is undecided, since the lowest states are too close to rank with confidence.", "The gap depends on the order: in r²SCAN+U and on the same k-points, another state, with a net moment of 5.0 μB per formula unit, has a gap that is 0.14 eV narrower."]}, "run_times": {"this_property": ["r²SCAN+U finite-difference Γ-point phonons with their ground state (48 atoms, 3×3×3 k-mesh, spin-polarised): 61 min on 16 vCPUs (AMD EPYC).", "r²SCAN+U single point with Berry-phase polarisation, 154 runs (48 atoms, 3×3×3 k-mesh, spin-polarised): 18 to 84 s each on 16 vCPUs, summing to 87 min.", "HSE06 single point (48 atoms, 9 k-points, spin-polarised): 73 s on 16 vCPUs (Intel Xeon).", "HSE06 DFPT permittivity and Born charges with their ground state (48 atoms, 9 k-points, further k-points of its own for the field's response, spin-polarised): 25 min on 32 vCPUs (Intel Xeon).", "PBEsol+U single point, 2 runs (48 atoms, spin-polarised): 16 s (3×3×3 k-mesh) and 3.3 min (96 k-points) on 16 vCPUs.", "PBEsol+U relaxation (48 atoms, 3×3×3 k-mesh, spin-polarised, 5 steps): 62 s on 16 vCPUs (Intel Xeon).", "PBEsol+U single point with band energies, 3 runs (48 atoms, 96 k-points, spin-polarised): from 65 s (bands at 30 k-points) to 3.2 min (bands at 119 k-points) on 16 vCPUs, summing to 5.5 min.", "PBEsol+U DFPT Γ-point phonons, permittivity and Born charges with their ground state (48 atoms, 24 k-points, further k-points of its own for the field's response, spin-polarised): 9.0 min on 16 vCPUs (AMD EPYC).", "PBEsol+U single point with Berry-phase polarisation, 9 runs (48 atoms, 3×3×3 k-mesh, spin-polarised): 13 to 51 s each on 16 vCPUs, summing to 3.8 min.", "Together these used 59 vCPU-hours."]}}